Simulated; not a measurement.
{"formula": "Li2MgGeS4", "space_group": "Pmn2_1", "property": "spin–orbit splittings at the band edges", "method": {"name": "r²SCAN with spin–orbit coupling", "program": "dft", "known_error": "In our tests on 11 semiconductors with no atom heavier than tellurium, r²SCAN's split-off energies were typically 5% under the measured ones (in Carrier and Wei, arXiv:cond-mat/0403409), while its gaps are usually too narrow, and its spin splittings have had only one test against measurement (Sakano et al., arXiv:1205.3005)."}, "notes": ["The bands, and so the gap, were made self-consistent with spin–orbit coupling, with no atom moved.", "Coordinates of k are in the reciprocal axes of the conventional cell.", "The remaining notes are on the crystal's structure and ground state.", "The gap in r²SCAN is typically 20 to 30% too narrow, by our tests."], "structure": {"cell": {"a": 7.673, "b": 6.866, "c": 6.315}, "sites": [["Li", "4b", 0.2457, 0.1691, 0], ["Mg", "2a", 0, 0.3513, 0.4969], ["Ge", "2a", 0, 0.6706, 0.0027], ["S", "2a", 0, 0.3655, 0.8878], ["S", "2a", 0, 0.6807, 0.354], ["S", "4b", 0.2344, 0.8283, 0.8856]], "relaxed_in": "r²SCAN", "starting_structure": "a calculated one from the Alexandria database"}, "values": {"r²SCAN_gap_without_the_coupling_eV": 3.15, "r²SCAN_gap_with_the_coupling_eV": 3.14, "valence_top_at": "near k = (0, 0.08, 0)", "conduction_bottom_at": "near k = (0, 0, 0.38)", "valence_spin_splitting_meV": 2, "valence_spin_splitting_coefficient_α_eV_Å": "under 0.05", "conduction_spin_splitting_meV": 0}, "ground_state": {"method": "r²SCAN", "program": "dft", "energy_above_hull_meV_per_atom": 0, "magnetic_order": "none"}, "notes_on_the_results": {"notes": ["Without the coupling, neither edge is a threefold level that lies clear of the other bands, so no split-off energy is given.", "Spins at the valence edge: the band's two branches lie 1.6 meV apart. The edge lies 0.076 Å⁻¹ from Γ, where time reversal makes them meet, and 1.2 meV higher than the band there. Near Γ they have no splitting that is linear in k, or one with a coefficient under 0.05 eV Å. The fit gives about 0.048, which is too small to be resolved here.", "Spins at the conduction edge: the band's two branches lie within 1 meV of each other. The edge lies 0.124 Å⁻¹ from the zone-boundary point k = (0, 0, 0.5), where time reversal makes them meet, and 94 meV lower than the band there. That is more than the splitting, so the edge has been moved by something else, and no linear coefficient describes it."]}, "run_times": {"this_property": ["r²SCAN+SOC single point with band energies (16 atoms, 36 k-points, with a search for the band edges over many further k-points): 63 s on 16 vCPUs (Intel Xeon)."]}}